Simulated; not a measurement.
{"step": "Ti(CH3)Cl2* → Ti(CH3)Cl* + Cl*", "face": "TiN(100)", "about": "Part of a network of reactions for the thermal atomic layer deposition of TiN on itself. The slab was cut from the crystal at rev-vdW-DF2's lattice (a = 4.230 Å), and is 6.4 Å thick, with its lowest 50% of atoms held and N and Ti outermost. In rev-vdW-DF2 it had the lowest surface energy of 6 endings with the film's own formula, of 6 low-index faces that aren't polar, each in its smallest cell. In rev-vdW-DF2's tests of this slab with Cl, CO and an adatom, a finer k-mesh than the energies' moved an energy of adsorption by up to 0.03 eV (1.4%), a wider cell (where the site was the same) by 0.010 eV (0.5%), and more held layers by 0.12 eV (6.2%), where the percentages are of those energies' mean size. Its low work function can bring the program's warning of density in the vacuum, but 7.5 Å more vacuum moved the energies of NH₃, NH₂ and Br by under 0.001 eV (0.1% of their binding). Vibrations are taken on a rigid slab, so by the reduced mass the stretch of a bond to one of its N, other than H's, can be a quarter or more too low.", "method": "Plane-wave PAW DFT in our DFT code. rev-vdW-DF2 made the structures and vibrations, from starts that learned potentials proposed, and r²SCAN+rVV10, optB88-vdW and RPBE are single points on those structures. optB88-vdW is close kin to rev-vdW-DF2, so their agreement shows little, and RPBE has no dispersion, so it binds large fragments too weakly. A star marks what is adsorbed. Each fragment is alone in its cell on a clean face, where a film that grows is crowded and rough. Energies are electronic, with no zero-point energy unless they say so. The slab is Ti48N48, with its lowest 48 atoms held, in a cell of 1.07 nm² by 22.5 Å, with a dipole correction. Its k-mesh is 2×2 shifted for structures and 3×3 for energies, which are extrapolated from a Gaussian smearing of 0.2 eV. Each energy had a search for lower electronic states. rev-vdW-DF2's also tested for a magnet, and the other methods have spin only where it found one. Wavenumbers are with the slab held still, so by the reduced mass the stretch of a bond to one of its atoms is too low, by up to about half where that atom is much the lighter. Reactants and products are each at their lowest found, and apart, from runs that aren't among those timed here. Atoms count as bonded within 1.22 times the sum of their covalent radii plus 0.1 Å, and hollows of different stacking aren't told apart.", "search": "The learned potential PET-MAD began 18 scans and 40 guesses with the bonds half made, and refined the lowest, which it also tried at 24 other places. Another learned potential climbed from 32 copies of the lowest tops. DFT tried 1 of the lowest paths, and a lower one may exist. Moves between sites and conformers are taken to be faster than the step. One calculator jumped between all these structures, which is the likely cause of any warning on its trajectory's energy.", "known_errors": ["Against 15 barriers of small molecules on Ru, Rh, Ir and NiAl, derived from measurements (three are those of functionals that match molecular beams, one of them RPBE), the mean absolute error was 0.41 eV (46% of the mean size) in rev-vdW-DF2, 0.50 (55%) in r²SCAN+rVV10, 0.35 (39%) in optB88-vdW and 0.16 (18%) in RPBE. On average rev-vdW-DF2 put the 7 from the gas 0.56 eV (77%) too low, the 5 splittings on the surface 0.29 eV (31%) too low and the 3 recombinations 0.28 eV (22%) too high. In rev-vdW-DF2, 29 differences between them of over 0.2 eV (0.87 on average) were 58% off, and 86% had the right sign. So rev-vdW-DF2 missed our pass mark (0.2 eV and 25%, with differences under 50% off and 85% right in sign). RPBE met it. Trends between faces are barely tested. No measured case had a halogen, a precursor or a large ligand, or was on Mo or a silicide.", "In all 26 whole reactions that were checked against tabulated enthalpies (of metal halides, carbonyls and RuO₄), all four methods put the way from the gaseous precursor to the film too far uphill, by a mean 1.6 to 1.9 eV a molecule (47% to 57% of the mean size). Their spread doesn't show this error, and how it's shared among the steps is unknown.", "A random 162 steps were searched again on PET-MAD alone, about three times as hard and from another seed. In rev-vdW-DF2 its top was over 0.1 eV lower (about 14% of a typical barrier) in 24, and that much higher in 11. Only 10 of the lower ones were converged saddles that lead to the products, and those were at most 0.5 eV lower.", "As a test of the program alone, VASP made r²SCAN+rVV10 single points on the same structures for 1099 steps of smaller fragments without spin. Its barriers differed from our DFT code's by a mean 0.004 eV (0.6% of their mean size), and by at most 0.03."], "outcome": "The top is a saddle that was converged on DFT's forces, with a negative curvature along its mode. DFT relaxations from its two sides gave the structures before and after it. Those could stop at 0.05 eV/Å, so either may be a shelf and no true minimum.", "top_above_the_reactants_eV": {"rev-vdW-DF2": 0.99, "r²SCAN+rVV10": 0.92, "optB88-vdW": 0.95, "RPBE": 1.02, "range": "0.10 eV, 10% of their mean size (0.07 eV without RPBE)"}, "reaction_energy_eV": {"rev-vdW-DF2": 0.69, "r²SCAN+rVV10": 0.57, "optB88-vdW": 0.64, "RPBE": 0.58, "range": "0.12 eV, 19% of their mean size (0.12 eV without RPBE)", "signs": "agree"}, "rates": {"about": "By transition-state theory, at kT/h over the highest in free energy of the top and the two sides, with no tunnelling, diffusion or count of equivalent paths. Where two fragments meet, a constant is per site, and is to be multiplied by both coverages. The adsorbate's atoms vibrate harmonically on a rigid slab, with imaginary modes and those under 50 cm⁻¹ raised to that, which understates the entropy of what is loosely bound.", "°C": [200, 300, 400], "forward": {"rev-vdW-DF2_zero_point_change_to_the_top_eV": -0.03, "rev-vdW-DF2_prefactor_over_the_top_at_300_°C_per_s": "1.6e+12", "log10_rate_constant_per_s": {"rev-vdW-DF2": [2.0, 3.8, 5.0], "r²SCAN+rVV10": [2.7, 4.3, 5.5], "optB88-vdW": [2.4, 4.1, 5.4], "RPBE": [1.6, 3.5, 4.8], "range": [1.1, 0.8, 0.7], "range_without_RPBE": [0.7, 0.5, 0.5]}}, "backward": {"rev-vdW-DF2_zero_point_change_to_the_top_eV": 0.0, "rev-vdW-DF2_prefactor_over_the_top_at_300_°C_per_s": "1.7e+12", "log10_rate_constant_per_s": {"rev-vdW-DF2": [9.1, 9.6, 10.0], "r²SCAN+rVV10": [8.5, 9.1, 9.6], "optB88-vdW": [8.9, 9.5, 9.9], "RPBE": [7.5, 8.3, 8.9], "range": [1.6, 1.3, 1.1], "range_without_RPBE": [0.6, 0.5, 0.4]}}}, "in_rev-vdW-DF2": {"apart": {"Ti(CH3)Cl2*": "Ti to 1 N and 4 Ti; C to 1 Ti; Cl to 1 Ti (×2)", "Ti(CH3)Cl*": "Ti to 1 N and 4 Ti; C to 1 Ti; Cl to 1 Ti", "Cl*": "Cl to 1 Ti"}, "along_the_path": {"before": {"eV_against_the_top_on_the_structures_mesh": -0.9, "parting_Ti1–Cl7_Å": 2.31, "bonded": "Ti to 1 N and 4 Ti; C to 1 Ti; Cl to 1 Ti (×2)"}, "top": {"eV_against_the_top_on_the_structures_mesh": 0.0, "parting_Ti1–Cl7_Å": 3.5, "bonded": "Ti to 1 N and 4 Ti; C to 1 Ti; Cl to 1 Ti; Cl to 2 Ti"}, "after": {"eV_against_the_top_on_the_structures_mesh": -0.26, "parting_Ti1–Cl7_Å": 4.72, "bonded": "Ti to 1 N and 4 Ti; C to 1 Ti; Cl to 1 Ti (×2)"}}, "at_the_top": {"bonds_to_the_slab_Å": {"Ti1–N(s)": [1.87], "Ti1–Ti(s)": [2.87, 2.91, 2.96, 2.97], "C2–Ti(s)": [2.45], "Cl6–Ti(s)": [2.63], "Cl7–Ti(s)": [2.72, 2.73]}, "own_bonds_Å": {"Ti1–C2": 2.09, "C2–H3": 1.1, "C2–H4": 1.11, "C2–H5": 1.12, "Ti1–Cl6": 2.33}, "bader_charge_e": -0.64, "bader_charges_e": {"Ti1": 1.32, "C2": -0.58, "H3": 0.04, "H4": 0.02, "H5": -0.03, "Cl6": -0.69, "Cl7": -0.71}, "work_function_eV": {"clean": 3.17, "with_it": 4.09}, "d_band_centre_of_the_bonded_atoms_when_clean_eV": 0.79, "largest_move_of_a_slab_atom_Å": 0.19, "wavenumbers_cm-1": "60i 76 92 112 119 152 162 190 249 274 299 318 384 504 529 1093 1359 1387 2749 2866 3032", "structure_Å": "Ti1 0.00 0.00 1.88; C2 0.31 -2.00 2.41; H3 0.44 -3.08 2.30; H4 1.14 -1.65 3.07; H5 -0.68 -1.86 2.92; Cl6 -0.38 2.19 2.58; Cl7 3.46 -0.29 2.29; Ti(s) -2.13 -0.35 -0.08; Ti(s) -0.38 2.23 -0.05; Ti(s) 2.23 0.48 0.00; Ti(s) 0.46 -2.08 -0.04; N(s) 0.04 0.08 0.00; Ti(s) 4.58 -1.15 -0.04"}}, "run_times": ["a search for a fragment's poses with the learned potential PET-MAD (103 atoms): 316 s on 16 vCPUs (AMD EPYC).", "a search for a step's saddles with the learned potential PET-MAD (103 atoms): 857 s on 16 vCPUs (AMD EPYC).", "rev-vdW-DF2 search for a saddle and its ends in our DFT code, with the learned potential PET-MAD choosing the steps (103 atoms): 393 s on 16 vCPUs (AMD EPYC).", "rev-vdW-DF2 relaxation of a slab in our DFT code (96 atoms): 72 s on 16 vCPUs (Intel Xeon).", "rev-vdW-DF2 single point on a slab in our DFT code, with a search for lower electronic states, 3 runs (96 to 103 atoms): 50 to 317 s each on 16 vCPUs (AMD EPYC, Intel Xeon).", "r²SCAN+rVV10 single point on a slab in our DFT code, with a search for lower electronic states, 2 runs (96 to 103 atoms): 131 to 257 s each on 16 vCPUs (AMD EPYC).", "optB88-vdW single point on a slab in our DFT code, with a search for lower electronic states, 2 runs (96 to 103 atoms): 105 to 108 s each on 16 vCPUs (Intel Xeon).", "RPBE single point on a slab in our DFT code, with a search for lower electronic states, 2 runs (96 to 103 atoms): 46 to 47 s each on 16 vCPUs (AMD EPYC, Intel Xeon).", "searches for saddles and their ends with a learned potential, and not DFT (103 atoms): 28 s on one shared H100.", "rev-vdW-DF2 force constants of an adsorbate by finite differences in our DFT code, 2 runs (103 atoms): 459 to 639 s each on 16 vCPUs (Intel Xeon)."]}